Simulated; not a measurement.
{"formula": "ZnPtTeO6", "space_group": "P-31c", "property": "band gap", "method": {"name": "HSE06, without phonons or spin–orbit coupling, but for the values that name the coupling", "program": "dft", "known_error": "We have no test on such crystals, and in our tests on nine compounds of Pd, Pt or Ir without moments, none an oxide, fluoride or chloride, HSE06 missed the measured gap by 0.3 eV on average, either way."}, "notes": ["If this gap lies between the filled and the empty d levels of Pt, excitations within that shell can absorb light far below it.", "HSE06's band edges were sought on its k-mesh, at points where the ground state's bands lie at or near their edges, and where its own levels pointed to a narrower gap. So a place that symmetry doesn't fix is usually taken from those bands, and is only rough.", "The change that spin–orbit coupling makes to the gap is from HSE06 made self-consistent with it.", "Coordinates of k are in the reciprocal axes of the conventional cell."], "values": {"band_gap_eV": 3.31, "gap_type": "indirect", "valence_top_at": "near k = (0.53, −0.06, 0.35)", "conduction_bottom_at": "Γ", "least_direct_gap_eV": 3.79, "least_direct_gap_at": "near k = (0.22, 0.22, 0.42)", "band_gap_with_spin_orbit_eV": 3.28, "least_direct_gap_with_spin_orbit_eV": 3.66}, "structure": {"cell": {"a": 5.136, "c": 8.893}, "sites": [["Zn", "2b", 0, 0, 0], ["Pt", "2c", "1/3", "2/3", 0.25], ["Te", "2d", "2/3", "1/3", 0.25], ["O", "12i", 0.0091, 0.3541, 0.6317]], "relaxed_in": "r²SCAN", "starting_structure": "a calculated one from the Alexandria database"}, "ground_state": {"method": "r²SCAN", "program": "dft", "energy_above_hull_meV_per_atom": 9, "band_gap_eV": 2.08, "band_gap_with_spin_orbit_eV": 2.05, "magnetic_order": "none"}, "notes_on_the_results": {"notes": ["The remaining notes are on the crystal's structure and ground state.", "The crystal lies 9 meV per atom above another structure of this formula, one built by analogy with a form of NiPtTeO₆, in space group P4_2nm."]}, "run_times": {"this_property": ["HSE06 single point with band energies, 2 runs (18 atoms): 21 s (32 k-points, bands at 2 k-points) and 22 s (48 k-points, bands at 5 k-points) on 16 vCPUs (AMD EPYC).", "HSE06+SOC single point with band energies (18 atoms, 32 k-points, bands at 2 k-points): 1.9 min on 32 vCPUs (AMD EPYC).", "Together these used 72 vCPU-minutes."]}}